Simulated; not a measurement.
{"formula": "Sc3Te4", "space_group": "Pbam", "property": "optical response and colour of a metal", "method": {"name": "r²SCAN+rVV10", "program": "dft", "known_error": "In our tests on 21 metals, its reflectance near 633 nm missed the measured one by 4 percentage points in the median, but by 19 to 28 in copper, TiN and AuAl₂, and in an earlier test by 38 in VN."}, "notes": ["The spectrum is that of independent particles, without local fields or spin–orbit coupling. The free electrons' damping isn't calculated, but taken as 0.1 eV. The transitions between bands are smeared by 0.1 eV, and their lifetimes, which would smooth peaks and dips, are left out.", "A reflectance is a flat surface's at normal incidence, and the colour is that of its mirror reflection in daylight. They and ε are means over polarisations. The film is free-standing and has that mean ε, and the sunlight is AM1.5G. The sphere is far smaller than the wavelength, and a value for a range is a mean over photon energy.", "The lowest plasmon is taken as the first energy at which ε₁ rises through zero with an ε₂ under 2, or under 5 if that zero is sharp. The strongest peak of energy loss can lie far higher. Over 8 eV ε₁ often grazes zero, so the plasmon can be many eV wide, and another zero could have counted. Its energy hasn't been tested against measurement."], "structure": {"cell": {"a": 6.763, "b": 14.269, "c": 4.129}, "sites": [["Sc", "2a", 0, 0, 0], ["Sc", "4h", 0.0137, 0.2471, 0.5], ["Te", "4g", 0.2337, 0.6626, 0], ["Te", "4h", 0.2444, 0.9162, 0.5]], "relaxed_in": "r²SCAN+rVV10", "starting_structure": "a guess, made by putting other elements into another crystal's structure, and relaxing or resizing it with learned potentials"}, "values": {"unscreened_plasma_energy_of_free_electrons_eV": 2.09, "least_unscreened_plasma_energy_over_polarisations_eV": 1.69, "polarisation_of_plasmon_and_onset": "along a", "lowest_plasmon_eV": 16.69, "interband_onset_eV": null, "reflectance_percent": {"450 nm": 34, "550 nm": 36, "633 nm": 34, "650 nm": 34}, "permittivity_at_633_nm": {"ε1": 11, "ε2": 7.2}, "interband_ε2": {"0.5 eV": 6.4, "0.75 eV": 7.6, "1 eV": 4.9, "1.25 eV": 4.5, "1.5 eV": 4.2, "2 eV": 7.4, "3 eV": 8.5, "5 eV": 7.6}, "colour_CIELAB": {"L*": 67, "a*": -4, "b*": 1, "C*": 4}, "sunlight_absorbed_by_an_opaque_piece_percent": 67, "daylight_through_a_10_nm_film_percent": 40, "width_of_hyperbolic_range_eV": 0.12, "absorption_of_a_small_sphere_in_water_um2_per_um3": {"400 to 700 nm": 11, "700 to 1350 nm": 4.3}, "mean_interband_ε2_from_800_to_2500_nm": 5.8}, "ground_state": {"method": "r²SCAN+rVV10", "program": "dft", "energy_above_hull_meV_per_atom": 0, "magnetic_order": "none"}, "notes_on_the_results": {"notes": ["The free electrons' plasma energy is 2.09 eV (2.7 along a, 1.7 along b and 1.7 along c). The plasmon is given for light polarised along a, where the crystal conducts best. That polarisation's ε₁ first rises through zero at 0.77 eV, but with an ε₂ of 5.1 that is too damped to count as a plasmon. The lowest zero that is sharp, or has little loss, is the plasmon at 16.69 eV.", "Up to 8 eV, the mean ε₂ of the transitions between bands has local peaks of 8.6 at 0.7 eV and 11 at 2.5 eV. For light polarised along a, the ε₂ of the transitions between bands is already over 1 at 0.3 eV, the lowest energy that is looked at, so no onset is given. A clear window, in which it stays under 1 just above the plasmon, is looked for only where the plasmon lies under 5 eV.", "At 633 nm, depending on the polarisation, it reflects 32% along a, 34% along b and 36% along c, a contrast of 4 points.", "Between 0.5 and 5 eV, a small sphere of it in water absorbs with its most prominent peak at 0.72 eV, where its cross-section for each volume is 6.9 μm² per μm³ and ε is −1.4 + 5.6i for the polarisation that absorbs most. By 5 eV that cross-section has risen further, to 42. The sphere's plasmon needs ε₁ near −3.5 and a small ε₂.", "From 0.44 eV to 0.56 eV the crystal is hyperbolic: ε₁ is negative for one polarisation and positive for another, and in both larger in size than ε₂. The loss matters least at 0.48 eV, where ε is −16 + 8.8i along a, 6.7 + 10i along b and 11 + 8.8i along c. Its lower end is set by the positive ε₁, and just beyond it ε is 7.4 + 7.5i along c. Its upper end is set by the positive ε₁, and just beyond it ε is 13 + 13i along c."]}, "run_times": {"this_property": ["r²SCAN+rVV10 single point with independent-particle optics (14 atoms, 160 k-points, 138 empty bands): 37 min on 16 vCPUs (AMD EPYC)."]}}